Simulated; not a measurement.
{"formula": "Ba3Lu2OsO9", "space_group": "P-3m1", "property": "electric field gradients and quadrupole couplings", "method": {"name": "r²SCAN", "program": "dft", "known_error": "These runs use the DFT code's usual PAW data, as the ground state did."}, "notes": ["The gradients are for atoms at rest. Vzz is the tensor's principal value of largest size. A coupling is the size of eQVzz/h, for the isotope's tabulated quadrupole moment Q (Stone, IAEA, INDC(NDS)-0833, 2021). A site's number counts its element's sites in the structure's order.", "Spin–orbit coupling is left out, which can move the gradients at and beside Lu and Os. In our tests it moved some heavy elements' by next to nothing, and Bi's in Bi₂Se₃ by over half.", "We haven't compared a gradient at Os with measurement, so the known error doesn't cover it.", "The gradients are those of the magnetic state, whose order, uneven filling of the orbitals or slight distortion can give a site a gradient or an asymmetry that the structure's symmetry forbids. Where it makes a site's atoms differ, the largest is given. An NQR line leaves out the hyperfine field of that order, which would split it.", "The gradient at Os depends on how its open d shell is filled, which spin–orbit coupling, left out here, can change. In our tests on four salts of Fe with nearly degenerate d orbitals, the splittings were mostly 1.6 to 3 times too large.", "The remaining notes are on the crystal's structure and ground state.", "Without a U, r²SCAN can turn an insulating oxide or halide with moments into a metal.", "The magnetic orders were compared without spin–orbit coupling, which is strong on Os, and can change which is lowest.", "r²SCAN can give a metal moments that are too large, or that the real one lacks, and can choose the wrong order."], "caution": "Some of these results are doubtful; see the notes after them.", "structure": {"cell": {"a": 5.948, "c": 7.269}, "sites": [["Ba", "1a", 0, 0, 0], ["Ba", "2d", "1/3", "2/3", 0.3192], ["Lu", "2d", "1/3", "2/3", 0.8315], ["Os", "1b", 0, 0, 0.5], ["O", "3e", 0.5, 0, 0], ["O", "6i", 0.154, 0.846, 0.6506]], "relaxed_in": "r²SCAN", "starting_structure": "a guess, made by putting other elements into another crystal's structure, and relaxing or resizing it with learned potentials"}, "values": {"sites": {"Ba1": {"Vzz_1e21_V_per_m2": 4.69, "asymmetry": 0.0, "isotope": "137Ba", "quadrupole_coupling_size_MHz": 26.8, "highest_NQR_line_MHz": 13.4}, "Ba2": {"Vzz_1e21_V_per_m2": -3.24, "asymmetry": 0.0, "isotope": "137Ba", "quadrupole_coupling_size_MHz": 18.5, "highest_NQR_line_MHz": 9.25}, "Lu": {"Vzz_1e21_V_per_m2": -0.16, "asymmetry": 0.0, "isotope": "175Lu", "quadrupole_coupling_size_MHz": 13.3, "highest_NQR_line_MHz": 2.86}, "Os": {"Vzz_1e21_V_per_m2": -3.56, "asymmetry": 0.0, "Vzz_axis": "along c", "isotope": "189Os", "quadrupole_coupling_size_MHz": 74.0, "highest_NQR_line_MHz": 37.0}, "O1": {"Vzz_1e21_V_per_m2": -2.4, "asymmetry": 0.1, "isotope": "17O", "quadrupole_coupling_size_MHz": 1.48, "highest_NQR_line_MHz": 0.445}, "O2": {"Vzz_1e21_V_per_m2": 4.31, "asymmetry": 0.15, "isotope": "17O", "quadrupole_coupling_size_MHz": 2.67, "highest_NQR_line_MHz": 0.797}}}, "ground_state": {"method": "r²SCAN", "program": "dft", "energy_above_hull_meV_per_atom": 0, "magnetic_order": "ferromagnetic", "kind_of_order_is_decided_in_this_method": false}, "notes_on_the_results": {"notes": ["By Löwdin's projections in the DFT code, Os's d orbitals hold 5.59 electrons, and dxy + dx²−y² − (dxz + dyz)/2 − dz² is −0.08, with z along the axis of Vzz. These counts move charge from anions to cations, so they compare only between sites with like neighbours, and to about 0.03 electron. A positive imbalance makes Vzz more positive, but uneven p orbitals, which aren't counted, often outweigh it.", "At Ba1, Ba2, Lu, O1 and O2, a coarser mesh of k-points may change the gradient by up to a quarter, or by 0.04 × 10²¹ V/m² where it is small.", "The remaining notes are on the crystal's structure and ground state.", "The magnetic order is undecided, since the lowest states are too close to rank with confidence.", "The Os ions lie on a symmetry axis and, by a rough count from the net moment, may have their d level partly filled. Uniform strains that split it led to no clearly lower state, but no run started from a Jahn–Teller distortion that alternates from ion to ion. So r²SCAN could have missed a gap that needs such a distortion, or an order of the orbitals or charges.", "The ground state's Fermi level lies about 0.2 eV below a gap of about 0.5 eV, with 1 hole between them for every 15 atoms.", "Spin–orbit coupling takes the ground state's density of states at the Fermi level from 0.40 to 0.26 per eV per atom."]}, "run_times": {"this_property": ["r²SCAN single point with electric field gradients (15 atoms, 972 k-points, spin-polarised): 42 s on 16 vCPUs (Intel Xeon).", "r²SCAN single point with electric field gradients on a coarser k-mesh as a check (15 atoms, 525 k-points, spin-polarised): 3.3 min on 4 vCPUs (Intel Xeon).", "r²SCAN single point (15 atoms, 576 k-points, spin-polarised): 57 s on 16 vCPUs (Intel Xeon).", "Together these used 40 vCPU-minutes."]}}